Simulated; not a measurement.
{"formula": "La2Pd4AgSb3", "space_group": "P-4m2", "property": "electric field gradients and quadrupole couplings", "method": {"name": "r²SCAN", "program": "our DFT code", "known_error": "In our tests on 74 crystals, 83 quadrupole couplings of various elements lay typically 10% from the measured ones, and within 25% four times in five, though small ones can be far off."}, "notes": ["The gradients are for atoms at rest. Vzz is the tensor's principal value of largest size. A coupling is the size of eQVzz/h, for the isotope's tabulated quadrupole moment Q (Stone, IAEA, INDC(NDS)-0833, 2021). A site's number counts its element's sites in the structure's order.", "Spin–orbit coupling is left out, which can move the gradients at and beside Sb. In our tests it moved some heavy elements' by next to nothing, and Bi's in Bi₂Se₃ by over half."], "caution": "Some of these results are doubtful; see the notes after them.", "values": {"sites": {"La": {"Vzz_1e21_V_per_m2": 1.08, "asymmetry": 0.58, "isotope": "139La", "quadrupole_coupling_size_MHz": 5.4, "highest_NQR_line_MHz": 1.11}, "Pd1": {"Vzz_1e21_V_per_m2": 0.71, "asymmetry": 0.0, "isotope": "105Pd", "quadrupole_coupling_size_MHz": 11.4, "highest_NQR_line_MHz": 3.41}, "Pd2": {"Vzz_1e21_V_per_m2": null}, "Pd3": {"Vzz_1e21_V_per_m2": 4.63, "asymmetry": 0.37, "isotope": "105Pd", "quadrupole_coupling_size_MHz": 73.9, "highest_NQR_line_MHz": 21.6}, "Ag": {"Vzz_1e21_V_per_m2": 7.26, "asymmetry": 0.0}, "Sb1": {"Vzz_1e21_V_per_m2": -4.86, "asymmetry": 0.0, "Vzz_axis": "along c", "isotope": "121Sb", "quadrupole_coupling_size_MHz": 63.9, "highest_NQR_line_MHz": 19.2}, "Sb2": {"Vzz_1e21_V_per_m2": -3.98, "asymmetry": 0.43, "Vzz_axis": "at right angles to c", "isotope": "121Sb", "quadrupole_coupling_size_MHz": 52.3, "highest_NQR_line_MHz": 15.2}}}, "structure": {"cell": {"a": 4.589, "c": 10.607}, "sites": [["La", "2g", 0, 0.5, 0.2433], ["Pd", "1a", 0, 0, 0], ["Pd", "1b", 0.5, 0.5, 0], ["Pd", "2g", 0, 0.5, 0.6265], ["Ag", "1c", 0.5, 0.5, 0.5], ["Sb", "1d", 0, 0, 0.5], ["Sb", "2g", 0, 0.5, 0.8688]], "relaxed_in": "r²SCAN", "starting_structure": "a calculated one from the Alexandria database"}, "ground_state": {"method": "r²SCAN", "program": "our DFT code", "energy_above_hull_meV_per_atom": 13, "magnetic_order": "none"}, "notes_on_the_results": {"notes": ["In 10²¹ V/m², Vzz comes out as +0.02 (asymmetry 0.00) at Pd2. That isn't given as a value, since it changes much with the k-points.", "By Löwdin's projections, Sb1's p orbital along the axis of Vzz holds 1.23 electrons, and the two across it 1.24 each on average; Sb2's p orbital along the axis of Vzz holds 1.24 electrons, and the two across it 1.19 each on average. These counts move charge from anions to cations, so they compare only between sites with like neighbours, and to about 0.03 electron. In our tests an imbalance of under 0.2 electron followed the gradient poorly.", "The gradient at Pd1 and Pd3 is what is left of large parts that cancel. In our repeats of gradients over 0.3 × 10²¹ V/m² that passed our other checks, our DFT code's and VASP's sizes differed by over a quarter at 3 of 36 sites of Pd and 12 of 55 of Pt.", "At La, Pd1, Pd3 and Ag, a coarser mesh of k-points may change the gradient by up to a quarter, or by 0.04 × 10²¹ V/m² where it is small."]}, "run_times": {"this_property": ["Our DFT code, r²SCAN single point with electric field gradients (10 atoms, 1,800 k-points): 35 s on 16 vCPUs (AMD EPYC).", "Our DFT code, r²SCAN single point with electric field gradients (10 atoms, 784 k-points): 60 s on 4 vCPUs (AMD EPYC).", "Our DFT code, r²SCAN single point (10 atoms, 384 k-points): 43 s on 4 vCPUs (AMD EPYC).", "Together these used 16 vCPU-minutes."]}}